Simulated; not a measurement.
{"formula": "Li4NiPdO6", "space_group": "C2", "property": "relaxed structure and formation energy", "method": {"name": "r²SCAN+U (U = 2.4 eV on Ni)", "program": "dft", "known_error": "On oxides and halides with a U in our tests, it missed measured formation enthalpies by 0.03 eV per atom and volumes by 1% on average. Its competing phases and elements may have used any of our builds. Put on one zero, their energies agreed within 0.13 meV per atom in nine of ten, but about one magnetic run in fifty ended in another state."}, "notes": ["A learned potential took the relaxation's first steps, and DFT finished it. No distortion of lower symmetry was looked for, except any that an order of spins or orbitals brings, so the crystal may be unstable against one.", "The hull is built from a list of measured and predicted phases of these elements, in the same method. Most of those were relaxed by a learned potential and then loosely by DFT, which in a few left the potential's cell as it was.", "The energies of the metals with a U, and of O₂, F₂ and Cl₂, each have a shift that is fitted to measured formation enthalpies.", "A label such as Li1 counts that element's sites, in the structure's order.", "The formation energy is relative to bcc Li, Ni's fitted energy, fcc Pd (ferromagnetic in r²SCAN, unlike the real metal; the moments lower that metal by about 10 meV per Pd atom) and O₂'s fitted energy.", "Our list of phases has no other structure of this formula, so none was compared.", "In a compound of low-spin Fe, Co or Ni without moments, the gap in r²SCAN+U can be too wide as well as too narrow."], "structure": {"cell": {"a": 4.979, "b": 8.624, "c": 5, "beta": 109.42}, "sites": [["Li", "2a", 0, 0, 0], ["Li", "2a", 0, 0.3283, 0], ["Li", "2a", 0, 0.6749, 0], ["Li", "2b", 0, 0.1664, 0.5], ["Ni", "2b", 0, 0.8334, 0.5], ["Pd", "2b", 0, 0.5001, 0.5], ["O", "4c", 0.2248, 0.6754, 0.73], ["O", "4c", 0.2362, 0.8381, 0.2745], ["O", "4c", 0.2386, 0.9861, 0.7286]], "relaxed_in": "r²SCAN+U (U = 2.4 eV on Ni)", "before_relaxation": {"source": "a calculated one from the Open Quantum Materials Database", "space_group": "C2", "cell": {"a": 4.985, "b": 8.623, "c": 4.997, "beta": 109.63}, "sites": [["Li", "2a", 0, 0, 0], ["Li", "2a", 0, 0.3247, 0], ["Li", "2a", 0, 0.667, 0], ["Li", "2b", 0, 0.1636, 0.5], ["Ni", "2b", 0, 0.8304, 0.5], ["Pd", "2b", 0, 0.4967, 0.5], ["O", "4c", 0.2278, 0.6738, 0.7327], ["O", "4c", 0.2326, 0.8336, 0.2723], ["O", "4c", 0.2373, 0.983, 0.7313]]}}, "values": {"formation_energy_eV_per_atom": -1.557, "energy_above_hull_meV_per_atom": 4, "band_gap_eV": 1.4, "gap_is_direct": false, "least_direct_gap_eV": 1.66, "density_g_per_cm3": 4.74, "volume_Å3_per_atom": 8.44, "magnetic_order": "none", "dimensions_of_bonding": 3, "is_polar": true, "nearest_neighbours_Å": {"Ni–O": 1.88, "Pd–O": 1.99, "Li–O": 2.02}, "neighbours": {"Li1, Li2 and Li3": "6 O at 2.02 to 2.24 Å [LiO₆ octahedron, uneven bonds, angles 81 to 100°]", "Li4": "6 O (2 at 2.05 and 4 at 2.06 Å) [LiO₆ octahedron, angles 82 to 95°]", "Ni": "6 O (4 at 1.88 and 2 at 1.89 Å) [NiO₆ octahedron]", "Pd": "6 O (2 at 1.99 and 4 at 2.00 Å) [PdO₆ octahedron, angles 81 to 94°]", "O1, O2 and O3": "1 Ni at 1.88 to 1.89 Å, 1 Pd at 1.99 to 2.00 Å and 4 Li at 2.02 to 2.24 Å"}, "shortest_distances_of_other_pairs_Å": {"Li–Li": 2.8, "Li–Ni": 2.85, "Li–Pd": 2.87, "Ni–Pd": 2.87}, "lowest_mixture_of_other_formulas": [{"formula": "Li2NiO3", "space_group": "C2/m", "share_of_atoms": 0.5, "formation_energy_eV_per_atom": -1.604, "structure_is_from": "the Materials Project"}, {"formula": "Li2PdO3", "space_group": "C2/m", "share_of_atoms": 0.5, "formation_energy_eV_per_atom": -1.517, "structure_is_from": "the Materials Project"}], "energy_above_that_mixture_meV_per_atom": 4}, "notes_on_the_results": {"notes": ["Through their 6 O, Li1 to Li3 each share edges with 8 Li, 2 Ni and 2 Pd, and corners with 2 Li (Li–O–Li 171 to 172°), 2 Ni and 2 Pd. Through its 6 O, Li4 shares edges with 6 Li, 3 Ni and 3 Pd, and corners with 6 Li (Li–O–Li 171 to 172°). Through its 6 O, Ni shares edges with 9 Li and 3 Pd, and corners with 6 Li. Through its 6 O, Pd shares edges with 9 Li and 3 Ni, and corners with 6 Li.", "No moments survive from a start with parallel spins.", "Occupations of the d shells' natural orbitals, out of 1 for each spin, with U = 2.4 eV on Ni: Ni, 1.00 × 3, 0.53 × 2 in both spins.", "The band gap is indirect, from the zone-boundary point k = (0, 1, 0) to a point near k = (0.13, 1, 0.4). The least direct gap lies at a point near k = (0.13, 1, 0.41). Here k is in the reciprocal axes of the conventional cell."]}, "run_times": {"relaxation_and_ground_state": ["The learned potential PET-OMat, first guess at the structure, which DFT may not use (12 atoms): 10 s on 4 vCPUs (AMD EPYC).", "r²SCAN+U single point, 3 runs (12 atoms): from 37 s (100 k-points, spin-polarised) to 43 s (448 k-points) on 4 vCPUs (Intel Xeon), summing to 1.9 min.", "r²SCAN+U relaxation (12 atoms, 100 k-points, 5 steps): 29 s on 4 vCPUs (Intel Xeon).", "r²SCAN+U single point with band energies, 3 runs (12 atoms, 448 k-points): from 12 s (bands at 66 k-points) to 27 s (bands at 194 k-points) on 16 vCPUs (Intel Xeon), summing to 57 s.", "Together these used 26 vCPU-minutes."]}}